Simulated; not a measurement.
{"formula": "La2OSe2", "space_group": "P2_1/c", "property": "lattice thermal conductivity", "of": {"temperature_K": 300}, "method": {"name": "the phonons' Boltzmann equation with three-phonon, four-phonon and isotope scattering, and wave-like tunnelling between branches, on forces from r²SCAN", "program": "The DFT code, phono3py 4.13 and FourPhonon 1.3, with our own scripts for the force constants", "known_error": "In our test of r²SCAN near 300 K on 44 crystals that are bonded in three dimensions, it lay typically 13% above single crystals' measured values and 50% above polycrystals', and one in ten was off by a factor of 2."}, "notes": ["The crystal is taken as perfectly ordered, and any mixing of its elements on one kind of site, as in a solid solution, would usually lower the conductivity, and greatly if their masses differ widely.", "The conductivity is a mean over directions, for the perfect lattice as it is at 0 K, whether or not that survives to this temperature.", "The force constants were fitted to the forces in 70 randomly displaced supercells, with Born charges found by perturbation theory with r²SCAN.", "The strongest bonds set the cubic forces' share, which says little of a loosely held atom.", "The carriers' medians are weighted by the heat that each mode carries, and that of the free path needn't be the product of the other two. These medians follow whichever modes still carry the heat, so more scattering can raise them.", "Branches are counted from the lowest at each wavevector.", "The phonons' mesh has 343 wavevectors, and a listed mode's share of the heat is that of all its equivalent wavevectors together. The modes nearest Γ also stand for the longer waves that the mesh misses, so their shares, and those of the lowest frequencies, depend on the mesh.", "Tunnelling between branches is in the conductivity, and is left out of the shares of the heat and of the medians.", "An element's sites are numbered in the order in which the structure lists them.", "Wavevectors q are in the reciprocal axes of the conventional cell.", "The remaining notes are on the crystal's structure and ground state.", "The gap in r²SCAN is typically 20 to 30% too narrow, by our tests."], "values": {"conductivity_W_per_m_K": 2.3, "conductivity_by_axis_W_per_m_K": {"a": 2.0, "b": 2.5, "c": 2.4}, "principal_conductivities_W_per_m_K": [1.9, 2.4, 2.5], "isotopically_pure_conductivity_W_per_m_K": 2.3, "conductivity_in_100_nm_grains_W_per_m_K": 1.7, "conductivity_by_axis_within_one_100_nm_grain_W_per_m_K": {"a": 1.4, "b": 1.9, "c": 1.8}, "frequency_below_which_heat_is_carried_in_100_nm_grains_cm-1": {"50%": 47, "90%": 130}, "percent_of_heat_by_the_lowest_three_branches_in_100_nm_grains": 59, "lattice_thermal_diffusivity_mm2_per_s": 1.5, "isochoric_heat_capacity_MJ_per_m3_K": 1.57, "heat_carriers": {"median_free_path_nm": 31, "median_speed_km_per_s": 2.1, "median_lifetime_ps": 13, "percent_of_heat_capacity_that_carries_half_the_heat": 0.89}, "frequency_below_which_heat_is_carried_cm-1": {"50%": 39, "90%": 111}, "percent_of_heat_by_frequency_cm-1": {"0 to 20": 15, "20 to 40": 38, "40 to 60": 20, "60 to 80": 9, "80 to 100": 6, "100 to 120": 3, "120 to 140": 3, "140 to 160": 2, "over 160": 3}, "percent_of_heat_by_branch": {"1": 25, "2": 23, "3": 21, "4": 3, "5": 4, "6": 3, "7 to 60": 21}, "modes_that_carry_the_most_heat": [{"branch": 3, "at": "q = (0, 1/7, 0)", "equivalent_wavevectors": 2, "frequency_cm-1": 26, "speed_km_per_s": 4.0, "lifetime_ps": 40, "percent_of_heat": 3.1}, {"branch": 3, "at": "q = (1/7, 0, 0)", "equivalent_wavevectors": 2, "frequency_cm-1": 23, "speed_km_per_s": 4.2, "lifetime_ps": 43, "percent_of_heat": 2.7}, {"branch": 3, "at": "q = (0, 0, 1/7)", "equivalent_wavevectors": 2, "frequency_cm-1": 29, "speed_km_per_s": 4.4, "lifetime_ps": 27, "percent_of_heat": 2.4}, {"branch": 3, "at": "q = (1/7, 1/7, 0)", "equivalent_wavevectors": 4, "frequency_cm-1": 36, "speed_km_per_s": 4.0, "lifetime_ps": 19, "percent_of_heat": 2.3}, {"branch": 3, "at": "q = (0, 1/7, 1/7)", "equivalent_wavevectors": 4, "frequency_cm-1": 40, "speed_km_per_s": 4.2, "lifetime_ps": 14, "percent_of_heat": 1.9}, {"branch": 2, "at": "q = (1/7, 0, 0)", "equivalent_wavevectors": 2, "frequency_cm-1": 14, "speed_km_per_s": 2.5, "lifetime_ps": 74, "percent_of_heat": 1.7}, {"branch": 2, "at": "q = (0, 1/7, 0)", "equivalent_wavevectors": 2, "frequency_cm-1": 16, "speed_km_per_s": 2.5, "lifetime_ps": 55, "percent_of_heat": 1.7}, {"branch": 1, "at": "q = (0, 1/7, 1/7)", "equivalent_wavevectors": 4, "frequency_cm-1": 19, "speed_km_per_s": 2.1, "lifetime_ps": 51, "percent_of_heat": 1.7}], "heat_capacity_weighted_anharmonic_linewidth_percent_of_frequency": 2.0, "cubic_forces_at_classical_thermal_displacements_percent_of_harmonic": 16, "four_phonon_percent_of_heat_carrying_phonons_scattering": 5, "tunnelling_percent_of_conductivity": 10}, "structure": {"cell": {"a": 9.011, "b": 7.487, "c": 7.453, "beta": 99.47}, "sites": [["La", "4e", 0.0761, 0.1432, 0.3227], ["La", "4e", 0.3563, 0.5524, 0.2448], ["O", "4e", 0.1143, 0.0845, 0.6484], ["Se", "4e", 0.1762, 0.6359, 0.561], ["Se", "4e", 0.4213, 0.2243, 0.4719]], "relaxed_in": "r²SCAN", "starting_structure": "a calculated one from the Materials Project"}, "ground_state": {"method": "r²SCAN", "program": "dft", "energy_above_hull_meV_per_atom": 0, "magnetic_order": "none"}, "notes_on_the_results": {"notes": ["The direction of the lowest principal value lies 21° from the normal to b and c.", "The conductivity would be 5% higher without four-phonon scattering, and unchanged in the relaxation-time approximation.", "Our own correction for the longest sound waves, which phono3py's mesh samples poorly, gives 13% of the conductivity.", "The grains' walls are taken to scatter every phonon. The conductivity in grains includes 0.23 W/(m K) of tunnelling, which was calculated again with the walls' scattering added to the modes' widths. The values by axis within one grain include tunnelling.", "Tunnelling isn't calculated again for the mean values without four-phonon scattering and with one isotope of each element, but is held at 0.23 W/(m K).", "By the fitted force constants, the lowest optical mode at Γ is 51 cm⁻¹, with 57% of its kinetic energy on La (54% on La1) and 43% on Se (43% on Se1); and the lowest mode of the waves that double the cell, at q = (1/2, 0, 0), is 40 cm⁻¹, moving the atoms mostly along c, with 67% of its kinetic energy on La (54% on La1 and 13% on La2) and 28% on Se (26% on Se1). Under 40 cm⁻¹ the fit can be off by tens of cm⁻¹, and can hide a weak instability. A mode can be low because its atoms are heavy, so these shares needn't show which atom is held most loosely.", "A separate calculation of its harmonic spectrum, by frozen waves, found no imaginary mode at its own wavevectors."]}, "run_times": {"this_property": ["Drawing of randomly displaced supercells: 3 s on 4 vCPUs (AMD EPYC).", "r²SCAN single point, 72 runs: from 7 s (60 atoms, 4 k-points) to 2.3 min (100 atoms, 6 k-points) on 16 vCPUs, summing to 30 min.", "r²SCAN single point, 2 runs (60 atoms, 2 k-points): 28 to 29 s each on 4 vCPUs (Intel Xeon).", "r²SCAN DFPT permittivity and Born charges with their ground state (20 atoms, 36 k-points, further k-points of its own for the field's response): 68 s on 16 vCPUs (Intel Xeon).", "phono3py and FourPhonon, phonon Boltzmann transport with three-phonon scattering and randomly sampled four-phonon processes, after a fit of force constants to given forces (20 atoms, 343 three-phonon q-points): 4.5 min on 16 vCPUs (AMD EPYC).", "Together these used 9.7 vCPU-hours."]}}